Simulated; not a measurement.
{"series": "Ions by the loss of X from SnHX2, in the gas", "what_changes": "the ligand X", "about": "These values are gathered from the members' own records, and the series may have further members that aren't given here. A pair of members is compared in the methods that have both. The methods disagree on it if two put it in opposite orders, each by more than any stated margin, and it's otherwise too close to tell if one is within that margin. Signs are counted likewise. A percentage is null where the mean size is within the margin. Agreement between methods doesn't show that they're right.", "quantities": [{"quantity": "the threshold at 0 K of dissociative attachment, with the electron on what is lost, in eV", "methods_and_checks": ["A threshold is the least energy that an electron has to bring for the parts at rest, with no barrier or resonance calculated, and a negative one means that the step gives out energy. Single points in PySCF, in a triple-zeta basis with diffuse functions (quadruple zeta for CCSD(T)), on ωB97X-D3(BJ) structures, with a shared spin–orbit shift and, unless the value is vertical, zero-point energy. A member may never have been made. Each ion has the lowest form that any start reached. Other isomers weren't searched for, and may lie lower. Thresholds of attachment aren't checked against measurements."], "members": [{"member": "e⁻ + SnHMe2 → SnHMe + CH3⁻ (X = Me)", "ωB97M-V": 1.67, "PBE0-D3(BJ)": 1.82, "r²SCAN-D4": 1.8, "B2GP-PLYP-D3(BJ)": 1.69, "CCSD(T)": 1.63}, {"member": "e⁻ + SnHEt2 → SnHEt + C2H5⁻ (X = Et)", "ωB97M-V": 1.78, "PBE0-D3(BJ)": 1.93, "r²SCAN-D4": 1.92, "B2GP-PLYP-D3(BJ)": 1.83, "CCSD(T)": 1.78}, {"member": "e⁻ + SnHF2 → SnHF + F⁻ (X = F)", "ωB97M-V": 0.15, "PBE0-D3(BJ)": 0.25, "r²SCAN-D4": 0.42, "B2GP-PLYP-D3(BJ)": 0.08, "CCSD(T)": 0.14}, {"member": "e⁻ + SnHCl2 → SnHCl + Cl⁻ (X = Cl)", "ωB97M-V": -1.13, "PBE0-D3(BJ)": -1.0, "r²SCAN-D4": -0.93, "B2GP-PLYP-D3(BJ)": -1.13, "CCSD(T)": -1.15}, {"member": "e⁻ + SnHBr2 → SnHBr + Br⁻ (X = Br)", "ωB97M-V": -1.36, "PBE0-D3(BJ)": -1.22, "r²SCAN-D4": -1.17, "B2GP-PLYP-D3(BJ)": -1.33, "CCSD(T)": -1.4}, {"member": "e⁻ + SnHI2 → SnHI + I⁻ (X = I)", "ωB97M-V": -1.63, "PBE0-D3(BJ)": -1.47, "r²SCAN-D4": -1.45, "B2GP-PLYP-D3(BJ)": -1.53, "CCSD(T)": -1.65}, {"member": "e⁻ + SnH(NH2)2 → SnH(NH2) + NH2⁻ (X = NH2, amido)", "ωB97M-V": 0.9, "PBE0-D3(BJ)": 1.05, "r²SCAN-D4": 1.07, "B2GP-PLYP-D3(BJ)": 0.87, "CCSD(T)": 0.82}, {"member": "e⁻ + SnH(NMe2)2 → SnH(NMe2) + NMe2⁻ (X = NMe2, dimethylamido)", "ωB97M-V": 0.5, "PBE0-D3(BJ)": 0.59, "r²SCAN-D4": 0.6, "B2GP-PLYP-D3(BJ)": 0.51, "CCSD(T)": 0.49}, {"member": "e⁻ + SnH(OH)2 → SnH(OH) + OH⁻ (X = OH, hydroxo)", "ωB97M-V": 0.65, "PBE0-D3(BJ)": 0.78, "r²SCAN-D4": 0.87, "B2GP-PLYP-D3(BJ)": 0.59, "CCSD(T)": 0.59}, {"member": "e⁻ + SnH(OMe)2 → SnH(OMe) + OCH3⁻ (X = OMe, methoxo)", "ωB97M-V": 0.24, "PBE0-D3(BJ)": 0.3, "r²SCAN-D4": 0.39, "B2GP-PLYP-D3(BJ)": 0.25, "CCSD(T)": 0.25}], "agreement": {"margin": 0.05, "all methods": {"on_each_member's_sign": {"agree": 10, "disagree": 0}, "on_each_pair's_order": {"agree": 44, "disagree": 0, "too_close_to_tell": 1}}, "PBE0-D3(BJ) against ωB97M-V": {"on_each_member's_sign": {"agree": 10, "disagree": 0}, "on_each_pair's_order": {"agree": 44, "disagree": 0, "too_close_to_tell": 1}, "mean_difference": 0.126, "mean_absolute_difference_as_percent_of_the_mean_size": 12.6, "mean_absolute_difference_in_changes_between_members_as_percent_of_their_mean_size": 2.6}, "r²SCAN-D4 against ωB97M-V": {"on_each_member's_sign": {"agree": 10, "disagree": 0}, "on_each_pair's_order": {"agree": 44, "disagree": 0, "too_close_to_tell": 1}, "mean_difference": 0.175, "mean_absolute_difference_as_percent_of_the_mean_size": 17.5, "mean_absolute_difference_in_changes_between_members_as_percent_of_their_mean_size": 4.1}, "B2GP-PLYP-D3(BJ) against ωB97M-V": {"on_each_member's_sign": {"agree": 10, "disagree": 0}, "on_each_pair's_order": {"agree": 45, "disagree": 0}, "mean_difference": 0.006, "mean_absolute_difference_as_percent_of_the_mean_size": 3.8, "mean_absolute_difference_in_changes_between_members_as_percent_of_their_mean_size": 4.2}, "CCSD(T) against ωB97M-V": {"on_each_member's_sign": {"agree": 10, "disagree": 0}, "on_each_pair's_order": {"agree": 45, "disagree": 0}, "mean_difference": -0.027, "mean_absolute_difference_as_percent_of_the_mean_size": 2.9, "mean_absolute_difference_in_changes_between_members_as_percent_of_their_mean_size": 2.3}}}, {"quantity": "the threshold at 0 K of dissociative ionisation, in eV", "methods_and_checks": ["A threshold is the least energy that an electron has to bring for the parts at rest, with no barrier or resonance calculated, and a negative one means that the step gives out energy. Single points in PySCF, in a triple-zeta basis with diffuse functions (quadruple zeta for CCSD(T)), on ωB97X-D3(BJ) structures, with a shared spin–orbit shift and, unless the value is vertical, zero-point energy. A member may never have been made. Each ion has the lowest form that any start reached. Other isomers weren't searched for, and may lie lower. The check that follows covers only the members that are marked as within it. On 16 measured thresholds of dissociative ionisation (of halomethanes, three hydrides and three carbonyls), ωB97M-V is off by a mean of 0.25 eV (2.1%), which passes the limit of 3% that was set beforehand, as do its trends."], "members": [{"member": "e⁻ + SnHMe2 → SnHMe⁺ (rearranged) + CH3 + 2 e⁻ (X = Me)", "note": "SnHMe⁺ has 1 stretched or broken Sn–H bond (2.51 Å) and 1 new C–H contact at a bonding distance (1.10 Å). So this value isn't comparable with an intact ion's.", "ωB97M-V": 8.85, "PBE0-D3(BJ)": 8.9, "r²SCAN-D4": 8.88, "B2GP-PLYP-D3(BJ)": 8.74, "CCSD(T)": 8.9}, {"member": "e⁻ + SnHEt2 → SnHEt⁺ + C2H5 + 2 e⁻ (X = Et)", "ωB97M-V": 9.38, "PBE0-D3(BJ)": 9.29, "r²SCAN-D4": 9.2, "B2GP-PLYP-D3(BJ)": 9.33, "CCSD(T)": 9.5}, {"member": "e⁻ + SnHF2 → SnHF⁺ + F + 2 e⁻ (X = F)", "ωB97M-V": 12.85, "PBE0-D3(BJ)": 12.75, "r²SCAN-D4": 12.93, "B2GP-PLYP-D3(BJ)": 12.79, "CCSD(T)": 12.91}, {"member": "e⁻ + SnHCl2 → SnHCl⁺ (rearranged) + Cl + 2 e⁻ (X = Cl)", "note": "SnHCl⁺ has 1 stretched or broken Sn–H bond (3.25 Å) and 1 new Cl–H contact at a bonding distance (1.29 Å). So this value isn't comparable with an intact ion's.", "ωB97M-V": 10.94, "PBE0-D3(BJ)": 11.02, "r²SCAN-D4": 11.25, "B2GP-PLYP-D3(BJ)": 10.85, "CCSD(T)": 10.93}, {"member": "e⁻ + SnHBr2 → SnHBr⁺ + Br + 2 e⁻ (X = Br)", "ωB97M-V": 10.8, "PBE0-D3(BJ)": 10.89, "r²SCAN-D4": 10.96, "B2GP-PLYP-D3(BJ)": 10.82, "CCSD(T)": 10.85}, {"member": "e⁻ + SnHI2 → SnHI⁺ + I + 2 e⁻ (X = I)", "ωB97M-V": 9.99, "PBE0-D3(BJ)": 10.1, "r²SCAN-D4": 10.1, "B2GP-PLYP-D3(BJ)": 10.04, "CCSD(T)": 10.0}, {"member": "e⁻ + SnH(NH2)2 → SnH(NH2)⁺ + NH2 + 2 e⁻ (X = NH2, amido)", "ωB97M-V": 10.06, "PBE0-D3(BJ)": 10.01, "r²SCAN-D4": 10.01, "B2GP-PLYP-D3(BJ)": 10.0, "CCSD(T)": 10.09}, {"member": "e⁻ + SnH(NMe2)2 → SnH(NMe2)⁺ + NMe2 + 2 e⁻ (X = NMe2, dimethylamido)", "ωB97M-V": 8.69, "PBE0-D3(BJ)": 8.6, "r²SCAN-D4": 8.6, "B2GP-PLYP-D3(BJ)": 8.74, "CCSD(T)": 8.87}, {"member": "e⁻ + SnH(OMe)2 → SnH(OMe)⁺ + OCH3 + 2 e⁻ (X = OMe, methoxo)", "ωB97M-V": 10.29, "PBE0-D3(BJ)": 10.15, "r²SCAN-D4": 10.16, "B2GP-PLYP-D3(BJ)": 10.29, "CCSD(T)": 10.44}], "agreement": {"margin": 0.05, "all methods": {"on_each_member's_sign": {"agree": 9, "disagree": 0}, "on_each_pair's_order": {"agree": 32, "disagree": 1, "too_close_to_tell": 3}}, "PBE0-D3(BJ) against ωB97M-V": {"on_each_member's_sign": {"agree": 9, "disagree": 0}, "on_each_pair's_order": {"agree": 34, "disagree": 1, "too_close_to_tell": 1}, "mean_difference": -0.0156, "mean_absolute_difference_as_percent_of_the_mean_size": 0.9, "mean_absolute_difference_in_changes_between_members_as_percent_of_their_mean_size": 7.9}, "r²SCAN-D4 against ωB97M-V": {"on_each_member's_sign": {"agree": 9, "disagree": 0}, "on_each_pair's_order": {"agree": 35, "disagree": 1}, "mean_difference": 0.0267, "mean_absolute_difference_as_percent_of_the_mean_size": 1.2, "mean_absolute_difference_in_changes_between_members_as_percent_of_their_mean_size": 12.9}, "B2GP-PLYP-D3(BJ) against ωB97M-V": {"on_each_member's_sign": {"agree": 9, "disagree": 0}, "on_each_pair's_order": {"agree": 33, "disagree": 0, "too_close_to_tell": 3}, "mean_difference": -0.0278, "mean_absolute_difference_as_percent_of_the_mean_size": 0.5, "mean_absolute_difference_in_changes_between_members_as_percent_of_their_mean_size": 4.9}, "CCSD(T) against ωB97M-V": {"on_each_member's_sign": {"agree": 9, "disagree": 0}, "on_each_pair's_order": {"agree": 35, "disagree": 0, "too_close_to_tell": 1}, "mean_difference": 0.0711, "mean_absolute_difference_as_percent_of_the_mean_size": 0.7, "mean_absolute_difference_in_changes_between_members_as_percent_of_their_mean_size": 5.3}}}, {"quantity": "the threshold at 0 K of dissociative attachment, with the electron on what remains, in eV", "methods_and_checks": ["A threshold is the least energy that an electron has to bring for the parts at rest, with no barrier or resonance calculated, and a negative one means that the step gives out energy. Single points in PySCF, in a triple-zeta basis with diffuse functions (quadruple zeta for CCSD(T)), on ωB97X-D3(BJ) structures, with a shared spin–orbit shift and, unless the value is vertical, zero-point energy. A member may never have been made. Each ion has the lowest form that any start reached. Other isomers weren't searched for, and may lie lower. Thresholds of attachment aren't checked against measurements."], "members": [{"member": "e⁻ + SnHMe2 → SnHMe⁻ + CH3 (X = Me)", "ωB97M-V": 0.81, "PBE0-D3(BJ)": 0.76, "r²SCAN-D4": 0.57, "B2GP-PLYP-D3(BJ)": 0.75, "CCSD(T)": 0.73}, {"member": "e⁻ + SnHEt2 → SnHEt⁻ + C2H5 (X = Et)", "ωB97M-V": 0.58, "PBE0-D3(BJ)": 0.51, "r²SCAN-D4": 0.33, "B2GP-PLYP-D3(BJ)": 0.55, "CCSD(T)": 0.55}, {"member": "e⁻ + SnHF2 → SnHF⁻ + F (X = F)", "ωB97M-V": 2.35, "PBE0-D3(BJ)": 2.27, "r²SCAN-D4": 2.43, "B2GP-PLYP-D3(BJ)": 2.33, "CCSD(T)": 2.34}, {"member": "e⁻ + SnHCl2 → SnHCl⁻ + Cl (X = Cl)", "ωB97M-V": 1.05, "PBE0-D3(BJ)": 1.07, "r²SCAN-D4": 1.12, "B2GP-PLYP-D3(BJ)": 1.0, "CCSD(T)": 0.97}, {"member": "e⁻ + SnHBr2 → SnHBr⁻ + Br (X = Br)", "ωB97M-V": 0.39, "PBE0-D3(BJ)": 0.53, "r²SCAN-D4": 0.57, "B2GP-PLYP-D3(BJ)": 0.47, "CCSD(T)": 0.37}, {"member": "e⁻ + SnHI2 → SnHI⁻ + I (X = I)", "ωB97M-V": -0.31, "PBE0-D3(BJ)": -0.12, "r²SCAN-D4": -0.14, "B2GP-PLYP-D3(BJ)": -0.15, "CCSD(T)": -0.31}, {"member": "e⁻ + SnH(NH2)2 → SnH(NH2)⁻ + NH2 (X = NH2, amido)", "ωB97M-V": 1.08, "PBE0-D3(BJ)": 1.03, "r²SCAN-D4": 0.98, "B2GP-PLYP-D3(BJ)": 1.06, "CCSD(T)": 1.02}, {"member": "e⁻ + SnH(NMe2)2 → SnH(NMe2)⁻ + NMe2 (X = NMe2, dimethylamido)", "ωB97M-V": 0.37, "PBE0-D3(BJ)": 0.34, "r²SCAN-D4": 0.29, "B2GP-PLYP-D3(BJ)": 0.45, "CCSD(T)": 0.42}, {"member": "e⁻ + SnH(OMe)2 → SnH(OMe)⁻ + OCH3 (X = OMe, methoxo)", "ωB97M-V": 0.82, "PBE0-D3(BJ)": 0.72, "r²SCAN-D4": 0.75, "B2GP-PLYP-D3(BJ)": 0.91, "CCSD(T)": 0.9}], "agreement": {"margin": 0.05, "all methods": {"on_each_member's_sign": {"agree": 9, "disagree": 0}, "on_each_pair's_order": {"agree": 30, "disagree": 2, "too_close_to_tell": 4}}, "PBE0-D3(BJ) against ωB97M-V": {"on_each_member's_sign": {"agree": 9, "disagree": 0}, "on_each_pair's_order": {"agree": 32, "disagree": 0, "too_close_to_tell": 4}, "mean_difference": -0.00333, "mean_absolute_difference_as_percent_of_the_mean_size": 9.4, "mean_absolute_difference_in_changes_between_members_as_percent_of_their_mean_size": 14.1}, "r²SCAN-D4 against ωB97M-V": {"on_each_member's_sign": {"agree": 9, "disagree": 0}, "on_each_pair's_order": {"agree": 30, "disagree": 1, "too_close_to_tell": 5}, "mean_difference": -0.0267, "mean_absolute_difference_as_percent_of_the_mean_size": 16.0, "mean_absolute_difference_in_changes_between_members_as_percent_of_their_mean_size": 24.1}, "B2GP-PLYP-D3(BJ) against ωB97M-V": {"on_each_member's_sign": {"agree": 9, "disagree": 0}, "on_each_pair's_order": {"agree": 33, "disagree": 0, "too_close_to_tell": 3}, "mean_difference": 0.0256, "mean_absolute_difference_as_percent_of_the_mean_size": 7.6, "mean_absolute_difference_in_changes_between_members_as_percent_of_their_mean_size": 11.3}, "CCSD(T) against ωB97M-V": {"on_each_member's_sign": {"agree": 9, "disagree": 0}, "on_each_pair's_order": {"agree": 33, "disagree": 0, "too_close_to_tell": 3}, "mean_difference": -0.0167, "mean_absolute_difference_as_percent_of_the_mean_size": 5.3, "mean_absolute_difference_in_changes_between_members_as_percent_of_their_mean_size": 8.2}}}]}